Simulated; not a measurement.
{"formula": "BaAg4Zn2", "space_group": "I4/mmm", "property": "Bader charges", "method": {"name": "r²SCAN, with Bader's analysis of the density", "program": "our DFT code", "known_error": "In our tests on over 100 crystals, our DFT code's and VASP's mean charges of an element differed by 0.01 e in the median, and by about 0.3 e at most, in perchlorates, where our DFT code's match a calculation with all the electrons."}, "notes": ["A Bader charge is not an oxidation state: in a salt it's usually smaller, and in an alloy it also counts how the atoms share the space.", "Our own script averages the atoms' charges, and gives any maximum of the density on a bond between two like atoms of a non-metal or metalloid to those atoms.", "Electrons between the atoms, as in an electride, count as an atom's unless the density has a maximum there."], "structure": {"cell": {"a": 7.21, "c": 5.464}, "sites": [["Ba", "2a", 0, 0, 0], ["Ag", "8h", 0.3061, 0.3061, 0], ["Zn", "4d", 0, 0.5, 0.25]], "relaxed_in": "r²SCAN", "starting_structure": "a calculated one from the Alexandria database"}, "values": {"mean_charges_e": {"Ba": 1.21, "Ag": -0.36, "Zn": 0.12}, "mean_basin_volumes_Å3": {"Ba": 23.6, "Ag": 21.2, "Zn": 16.8}}, "ground_state": {"method": "r²SCAN", "program": "our DFT code", "energy_above_hull_meV_per_atom": 86, "magnetic_order": "none"}, "run_times": {"this_property": ["Our DFT code, r²SCAN single point with Bader charges (7 atoms, 9×9×9 k-mesh): 18 s on 4 vCPUs (AMD EPYC)."]}}